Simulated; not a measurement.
{"formula": "InGaP2", "space_group": "I-42d", "property": "piezoelectric response", "method": {"name": "r²SCAN, from the Berry phases and stresses of strained cells, the Born charges and the vibrations at Γ, at 0 K", "program": "dft", "known_error": "In our tests of r²SCAN on three crystals like wurtzite, d₃₃ was 2 to 20% from the measured one, and a soft crystal's coefficients, or those whose electrons' and atoms' parts largely cancel, can be much further off."}, "notes": ["The coefficients are the independent ones of one domain, in Voigt's notation, with x along a and y in the plane of a and b. e is for a held strain, and d for a free crystal.", "The remaining notes are on the crystal's structure and ground state.", "The gap in r²SCAN is typically 20 to 30% too narrow, by our tests."], "caution": "Some of these results are doubtful; see the notes after them.", "values": {"largest_longitudinal_e_C_per_m2": 0.06, "largest_longitudinal_d_pC_per_N": 0.5, "largest_shear_d_pC_per_N": 0.9, "size_of_hydrostatic_d_pC_per_N": 0.0, "largest_longitudinal_g_mV_m_per_N": 4.4, "largest_thickness_coupling_k2_percent": 0.0, "largest_shear_thickness_coupling_k2_percent": 0.0, "largest_clamped_film_e31f_C_per_m2": 0.05, "largest_harvesting_figure_GPa": 0.0, "e_C_per_m2": {"e14": -0.04, "e36": -0.05}, "d_pC_per_N": {"d14": -0.8, "d36": -0.9}, "elastic_constants_GPa": {"C11": 119, "C12": 57.3, "C13": 57.6, "C33": 115, "C44": 57.6, "C66": 57.5}}, "structure": {"cell": {"a": 5.691, "c": 11.277}, "sites": [["In", "4a", 0, 0, 0], ["Ga", "4b", 0, 0, 0.5], ["P", "8d", 0.2771, 0.25, 0.125]], "relaxed_in": "r²SCAN", "starting_structure": "a calculated one from the Alexandria database"}, "ground_state": {"method": "r²SCAN", "program": "dft", "energy_above_hull_meV_per_atom": 12, "magnetic_order": "none"}, "notes_on_the_results": {"notes": ["The longitudinal e is largest in size along (x, y, z) = (0.58, 0.58, 0.58), at −0.06 C/m². Of that, −0.89 comes from the electrons with the atoms held, and +0.83 from the atoms' shifts.", "A plate's most nearly longitudinal thickness vibration has a coupling k² of under 0.1%, however the plate is cut. A shear thickness vibration's k² is under 0.1% in any cut.", "In a film that its substrate holds in the plane, the transverse coefficient e₃₁,f, which is the charge on its faces for a stretch in the plane, is up to 0.05 C/m² in size, with the film's normal along c. The harvesting figure e₃₁,f²/ε is under 0.1 GPa.", "In size, the largest longitudinal d is 0.5 pC/N, along (x, y, z) = (0.58, 0.58, 0.58). The largest voltage coefficient g of a plate with electrodes on its faces, which is d over the free crystal's permittivity, both along its normal, is 4.4 mV m/N, along (x, y, z) = (0.58, 0.58, 0.58). The largest shear coefficient of any cut is 0.9 pC/N in size, with the field along c, and the shear in the plane normal to the field. The crystal isn't polar, so an equal pressure on all sides gives no polarisation.", "No total e here reaches 0.1 C/m², and two programs' values can differ by 0.02 C/m², so e and the figures that follow from it are rough.", "The remaining notes are on the crystal's structure and ground state.", "Learned potentials relaxed some other structures of this formula and put them higher, and DFT didn't calculate them, so one may still be lower."]}, "run_times": {"this_property": ["r²SCAN DFPT Γ-point phonons, permittivity and Born charges with their ground state (8 atoms, 75 k-points, 1,440-point k-mesh for the field's response in a reduced basis): 3.7 min on 16 vCPUs (AMD EPYC).", "r²SCAN single point with Berry-phase polarisation, 5 runs (8 atoms, 6×6×6 k-mesh): 23 to 35 s each on 4 vCPUs (AMD EPYC), summing to 2.5 min.", "Together these used 70 vCPU-minutes."]}}